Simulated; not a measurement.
{"formula": "Sc3FeC4", "space_group": "Immm", "property": "a calculation that gave no result", "of": {"calculation": "the vibrations' shifts with pressure"}, "method": {"name": "the vibrations' shifts with pressure, for the crystal as relaxed in r²SCAN", "program": "dft"}, "notes": ["The remaining notes are on the crystal's structure and ground state.", "r²SCAN can give a metal moments that are too large, or that the real one lacks, and can choose the wrong order."], "caution": "The crystal's structure or ground state is in some doubt; see the notes after the results.", "structure": {"cell": {"a": 3.429, "b": 4.368, "c": 11.973}, "sites": [["Sc", "2a", 0, 0, 0], ["Sc", "4j", 0.5, 0, 0.3114], ["Fe", "2c", 0.5, 0.5, 0], ["C", "8l", 0, 0.334, 0.3758]], "relaxed_in": "r²SCAN", "starting_structure": "a measured one from the Crystallography Open Database"}, "ground_state": {"method": "r²SCAN", "program": "dft", "energy_above_hull_meV_per_atom": 0, "magnetic_order": "ferrimagnetic"}, "notes_on_the_results": {"notes": ["The force constants of the relaxed, squeezed and stretched cells couldn't all be had. The electrons settled in another magnetic state.", "The remaining notes are on the crystal's structure and ground state.", "In its magnetic order, a distortion shifts atoms by up to 0.02 Å, which is averaged out in the structure that is given."]}, "run_times": {"this_calculation": ["r²SCAN relaxation in a fixed cell, 7 runs (16 atoms, 525 k-points, spin-polarised): from 41 s (2 steps) to 68 s (5 steps) on 16 vCPUs (AMD EPYC), summing to 6.5 min.", "r²SCAN finite-difference Γ-point phonons with their ground state (16 atoms, 525 k-points, spin-polarised): 87 min on 16 vCPUs (Intel Xeon).", "Together these used 25 vCPU-hours."]}}